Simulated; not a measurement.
{"title": "On bare monoclinic HfO₂(-111), one Hf atom takes 2 SCH₃", "sort": "removal by an acid", "process": "A model of a step in thermal atomic layer etching. Materials and reagents are varied systematically, so this pair needn't be a known or workable etch.", "surface": "bare monoclinic HfO₂(-111). The reacting atom is one of the top Hf atoms, chosen for its low coordination. It starts with 6 O as neighbours.", "notation": "Each energy is that of its equation's right side less the left, so it's negative where energy is released. What isn't in square brackets is a gas.", "series": [{"series": "On oxides, a metal atom takes 2 SCH₃", "what_changes": "the surface", "here": "bare monoclinic HfO₂(-111)"}, {"series": "On bare monoclinic HfO₂(-111), one Hf atom takes 2 of an anionic ligand", "what_changes": "the ligand", "here": "SCH₃"}, {"series": "On bare monoclinic HfO₂(-111), one Hf atom takes one SCH₃ after another", "what_changes": "their number", "here": 2}], "method": {"slab": "The slab was cut from the bulk crystal, with 3 trilayers, of which the lowest is held. Its back is bare and relaxed. For this record DFT relaxed all but the 36 held atoms of the slab's 108 (Hf₃₆O₇₂), in a periodic cell of 11.87 by 12.09 Å at 114° (1.31 nm²) that is 27.5 Å high.", "dft": "Plane-wave PAW DFT in our DFT code, with a cutoff of 570 eV (around which the plane waves fade out), the Γ point alone, Gaussian smearing of 0.02 eV and a dipole correction. Each gas is one molecule in a box, at the same cutoff. Structures were converged on r²SCAN+rVV10's own forces, to 0.03 eV/Å unless a doubt says otherwise, by our optimiser, in which a learned potential only chooses the next point. Each energy is then a single point with a search for lower electronic states, magnetic ones included. The values in HSE06-D3(BJ), rev-vdW-DF2, RPBE and ωB97M-V are such single points on r²SCAN+rVV10's structures, and not those methods' own minima or saddles. RPBE has no dispersion term, so can put a state that dispersion binds, as it does a large adsorbed molecule, far too high.", "search": "Each changed surface was searched with the potential PET-MAD-S 1.6, learned from r²SCAN without spin, with D3(BJ) added, in 432 to 528 relaxations from random starts, short hot dynamics, ligands placed anew, hops of anions and hops of protons. Only forms in which every ligand is whole and bonded to the reacting atom, and no other metal atom has moved by over 1.6 Å, were counted. Those counts include a deeper search, from new starts and with more moves of anions, for the surface with 1 SCH₃ on its Hf atom and 1 H on its O atoms and the surface with 2 SCH₃ on its Hf atom and 2 H on its O atoms. More starts were then made from these states' forms and their relatives' (with other ligands, or more or fewer, on this slab or a like one), and most were first relaxed and ranked with a second learned potential. Such a start led DFT to the given form of [the surface with 2 SCH₃ on its Hf atom and 2 H on its O atoms]. This record's counts and times leave out that ranking, and the starts that weren't kept. Molecules' shapes and spins were searched with the learned potential OrbMol-v2. DFT relaxed the lowest one or few of each, and its own lowest is given. A lower form may exist."}, "known_errors": ["This sort missed our check against whether acetylacetone etches oxide powders continuously, a little or not at all, which tests only an order. Over 9 cases, the energy of an atom's whole removal from one flat face in r²SCAN+rVV10 put 7 of 20 like pairs (35%) in the measured order, where the mark was 75% and chance gives 50%. So these energies alone don't tell which oxides an acid etches. No other acid was tested. Split afterwards, 4 of 6 pairs of one valence were right, but only 3 of the other 14. The likely reason is that these energies lack the entropy of the gas that is used up, and so favour a metal that takes more ligands.", "A search with twice the effort and another seed led DFT to a form of one of the changed surfaces over 0.1 eV lower in 11 of 46 repeated cases (by up to 1.33 eV). Those repeats were made without any deeper search. On halides, slabs with 1.5 to 2.1 times the atoms changed 12 cases' energies by 0.076 eV on average (2.1% of their mean size), and by at most 0.22. VASP, on the same structures and where it found the same total moments, changed 26 cases' energies by 0.035 eV on average (1.3% of their mean size), and by at most 0.18. A finer k-mesh changed 24 cases' energies by 0.007 eV on average (0.2% of their mean size), and by at most 0.08.", "With two or more ligands on the atom, one search alone can miss a far lower form. ", "Molecules and crystals passed our check of the changes between like cases, against measured or tabulated enthalpies, which include the vibrations that these energies lack. r²SCAN+rVV10's mean errors, with their shares of the enthalpies' mean size, were 0.17 eV (5%) for 19 sublimations of halides, 0.10 eV (9%) for 13 gaseous dimers and adducts, 0.31 eV (33%) for 9 gas reactions that each exchange two to four F for Cl (half of it from InF₃ alone) and 0.33 eV (35%) for 4 reactions that form gaseous acetylacetonates. In the first two groups its values mostly lie above the enthalpies. On r²SCAN+rVV10's structures the four shares were 4, 8, 50 and 52% in HSE06-D3(BJ); 11, 10, 39 and 46% in rev-vdW-DF2; 43, 42, 41 and 53% in RPBE; 4, 5, 35 and 24% in ωB97M-V.", "Energies are electronic ones, extrapolated to no smearing, with no zero-point, thermal or entropy terms and no spin–orbit coupling. They hold for this slab and coverage, and the slab's size wasn't varied for this case.", "These are differences between minima. No barrier was calculated, nor any decomposition of the ligands, and each gas is the one written molecule, though some would condense or form larger ones."], "values": [{"quantity": "energy to take up the last ligand from its acid", "definition": "[the surface with 1 SCH₃ on its Hf atom and 1 H on its O atoms] + CH₃SH → [the surface with 2 SCH₃ on its Hf atom and 2 H on its O atoms]", "eV": {"r²SCAN+rVV10": -1.5, "HSE06-D3(BJ)": -1.62, "rev-vdW-DF2": -1.25, "RPBE": -0.23, "ωB97M-V": -1.56}, "agreement": "The 4 methods with dispersion agree on the sign, and span 0.37 eV, or 25% of r²SCAN+rVV10's value. RPBE, without dispersion, has the same sign as r²SCAN+rVV10."}], "notes": ["With 2 SCH₃, 1 of the surface's own O has changed site. That state's energy includes this, on which the methods can differ much."], "states": {"about": "All of these are r²SCAN+rVV10's, unless a key names another method. An atom's number is its place in the cell, and a bonded neighbour is any atom within about 1.3 times the sum of the covalent radii. A slab's gap and edges are those of the whole thin slab at its k-points, surface states and underside included, so they aren't the material's own. The dipole is the whole cell's, and is positive where its positive end is on top. Numbers differ from state to state. Positions are those of the reacting atom, its ligands and their bonded neighbours, or of the atoms around a vacancy, with the vacuum along +z.", "each": [{"state": "the starting surface", "formula": "Hf₃₆O₇₂", "bonded_neighbours_Å": {"Hf99": "O106 1.97, O75 1.99, O96 2.11, O78 2.24, O102 2.26, O105 2.26"}, "bonds_that_tie_it_to_the_surface_Å": {"Hf99": [1.97, 1.99, 2.11, 2.24, 2.26, 2.26]}, "bader_charges_e": {"Hf99": 2.69}, "gap_eV": {"r²SCAN+rVV10": 4.56, "HSE06-D3(BJ)": 5.67}, "band_edges_from_the_vacuum_eV": {"r²SCAN+rVV10": {"highest_filled": -6.86, "lowest_empty": -2.3}, "HSE06-D3(BJ)": {"highest_filled": -7.54, "lowest_empty": -1.87}}, "dipole_e_Å": 0.0, "positions_Å": "O75 -0.26 2.71 12.28; O78 -3.05 3.57 12.62; O96 0.09 5.15 13.83; Hf99 -1.19 3.47 13.87; O102 -2.40 1.60 14.22; O105 -2.34 5.36 14.33; O106 0.33 2.60 14.77"}, {"state": "the surface with 1 SCH₃ on its Hf atom and 1 H on its O atoms", "formula": "Hf₃₆CH₄SO₇₂", "other_starts_relaxed_by_dft_lie_higher_by_eV": [0.13, 0.21, 0.29], "bonded_neighbours_Å": {"Hf99": "O75 2.09, O78 2.12, O96 2.13, O106 2.17, O105 2.19, O102 2.20, S109 2.74", "H114": "O106 0.96"}, "bonds_that_tie_it_to_the_surface_Å": {"Hf99": [2.09, 2.12, 2.13, 2.17, 2.19, 2.2]}, "ligands'_bonds_to_metal_atoms_Å": ["SCH₃: S109–Hf89 2.65, S109–Hf99 2.74"], "rise_from_its_starting_place_Å": 0.04, "bader_charges_e": {"Hf99": 2.7, "S109": -0.62, "sum over the ligands": -0.6}, "gap_eV": {"r²SCAN+rVV10": 4.08, "HSE06-D3(BJ)": 4.99}, "dipole_e_Å": 0.19}, {"state": "the surface with 2 SCH₃ on its Hf atom and 2 H on its O atoms", "formula": "Hf₃₆C₂H₈S₂O₇₂", "other_starts_relaxed_by_dft_lie_higher_by_eV": [0.07, 0.08, 1.08, 1.08], "bonded_neighbours_Å": {"Hf99": "O75 2.08, O78 2.10, O105 2.15, O96 2.15, O102 2.17, S116 2.65, S111 2.85", "H109": "O106 0.97", "H110": "O107 0.96"}, "bonds_that_tie_it_to_the_surface_Å": {"Hf99": [2.08, 2.1, 2.15, 2.15, 2.17]}, "ligands'_bonds_to_metal_atoms_Å": ["SCH₃: S111–Hf89 2.59, S111–Hf99 2.85", "SCH₃: S116–Hf82 2.68, S116–Hf99 2.65"], "rise_from_its_starting_place_Å": 0.04, "bader_charges_e": {"Hf99": 2.64, "S111": -0.62, "S116": -0.62, "sum over the ligands": -1.22}, "gap_eV": {"r²SCAN+rVV10": 4.01, "HSE06-D3(BJ)": 4.92}, "band_edges_from_the_vacuum_eV": {"r²SCAN+rVV10": {"highest_filled": -5.96, "lowest_empty": -1.95}, "HSE06-D3(BJ)": {"highest_filled": -6.44, "lowest_empty": -1.53}}, "dipole_e_Å": 0.3, "positions_Å": "O75 -0.20 2.74 12.38; O78 -3.02 3.58 12.62; Hf82 1.52 1.71 13.15; Hf89 -4.25 2.02 13.47; O96 0.14 5.06 13.89; Hf99 -1.36 3.52 13.91; O102 -2.15 1.49 13.94; O105 -2.32 5.41 14.29; O106 2.31 -0.57 15.15; O107 -5.89 -1.09 14.91; H109 1.85 0.18 15.55; H110 -5.38 -0.54 15.51; S111 -3.39 2.81 15.78; C112 -4.40 4.03 16.68; H113 -4.46 3.70 17.72; H114 -5.40 4.12 16.26; H115 -3.93 5.01 16.63; S116 0.40 2.34 15.51; C117 1.46 3.55 16.36; H118 1.26 4.56 16.00; H119 2.50 3.29 16.20; H120 1.23 3.50 17.42"}, {"state": "CH₃SH", "formula": "CH₄S", "bonded_neighbours_Å": {"H1": "S2 1.34"}, "bader_charges_e": {"H1": -0.06, "S2": 0.02}}]}, "run_times": ["r²SCAN+rVV10 relaxation in our DFT code, with the learned potential PET-MAD choosing the steps, 10 runs (108 to 120 atoms): 40 to 213 s each on 16 vCPUs (AMD EPYC, AMD EPYC 9755, Intel Xeon).", "r²SCAN+rVV10 single point in our DFT code, with a search for lower electronic states, 10 runs (108 to 120 atoms): 88 to 459 s each on 16 vCPUs (AMD EPYC, AMD EPYC 9755, Intel Xeon).", "search for low forms with the learned potential PET-MAD and D3(BJ), 5 runs (111 to 120 atoms): 1,250 to 4,542 s each on 16 vCPUs (AMD EPYC, Intel Xeon).", "search for low forms with the learned potential PET-MAD and D3(BJ), 2 runs (108 to 111 atoms): 1,807 to 2,414 s each on 32 vCPUs (AMD EPYC).", "rev-vdW-DF2 single point in our DFT code, with a search for lower electronic states, 3 runs (108 to 120 atoms): 42 to 176 s each on 16 vCPUs (AMD EPYC, AMD EPYC 9755, Intel Xeon).", "RPBE single point in our DFT code, with a search for lower electronic states, 3 runs (108 to 120 atoms): 43 to 102 s each on 16 vCPUs (AMD EPYC, AMD EPYC 9755).", "HSE06-D3(BJ) single point in our DFT code, with a search for lower electronic states (108 atoms): 19 s on one H200.", "ωB97M-V single point in our DFT code, with a search for lower electronic states (108 atoms): 45 s on one H200.", "HSE06-D3(BJ) single point in our DFT code, with a search for lower electronic states (114 atoms): 677 s on 16 vCPUs (AMD EPYC).", "ωB97M-V single point in our DFT code, with a search for lower electronic states (114 atoms): 4,208 s on 16 vCPUs (Intel Xeon).", "HSE06-D3(BJ) single point in our DFT code, with a search for lower electronic states (120 atoms): 23 s on one H100.", "ωB97M-V single point in our DFT code, with a search for lower electronic states (120 atoms): 49 s on one H100.", "search for a molecule's low forms with the learned potential OrbMol-v2 (6 atoms): 11 s on 8 vCPUs (AMD EPYC).", "r²SCAN+rVV10 relaxation of a molecule in our DFT code, with the learned potential OrbMol-v2 choosing the steps (6 atoms): 18 s on 16 vCPUs (AMD EPYC).", "r²SCAN+rVV10 single point of a molecule in our DFT code, with a search for lower electronic states (6 atoms): 41 s on 8 vCPUs (AMD EPYC).", "rev-vdW-DF2 single point of a molecule in our DFT code, with a search for lower electronic states (6 atoms): 25 s on 8 vCPUs (AMD EPYC).", "RPBE single point of a molecule in our DFT code, with a search for lower electronic states (6 atoms): 13 s on 8 vCPUs (AMD EPYC).", "HSE06-D3(BJ) single point of a molecule in our DFT code, with a search for lower electronic states (6 atoms): 25 s on 8 vCPUs (AMD EPYC).", "ωB97M-V single point of a molecule in our DFT code, with a search for lower electronic states (6 atoms): 85 s on 8 vCPUs (AMD EPYC)."]}